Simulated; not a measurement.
{"formula": "ZnV2O6", "space_group": "C2/m", "property": "point defect", "of": {"defect": "interstitial H"}, "method": {"name": "DD-RSH-CAM supercell at one k-point, with the atoms relaxed from where r²SCAN left them after a search in PBEsol, and corrected for its size, with r²SCAN's changes of energy in a larger supercell of 144 atoms", "program": "VASP 6.6.1, with our DFT code for the band gap and the permittivities, and pydefect 0.10.1 for the correction", "known_error": "This sort of defect wasn't checked systematically, but donors' levels deeper than 0.1 eV were 0.4 eV from measured ones on average, and anion vacancies' 0.2 eV; those tests had no larger supercell and no relaxation in the hybrid."}, "notes": ["Charges from +1 to −1 were calculated, in a supercell of 72 atoms whose images lie 9.6 Å apart. There, at one mean-value k-point, away from Γ, VASP relaxed 19 defect structures with PBEsol, and then, with r²SCAN, the best at each charge that the defect held. A relaxation stops, often at its first step in the second functional, once it is predicted to gain under 4 meV more in the first or 8 meV in the second, and that gain is counted. One that runs out of steps may have up to 50 meV left. The size correction (after Kumagai and Oba) uses a static permittivity of 10 to 27 by axis.", "Only its likeliest places were calculated, so a lower one may have been missed.", "The remaining notes are on the crystal's structure and ground state.", "A measured crystal that otherwise matches it is reported with a distortion to a lower symmetry, which the calculated one lacks.", "In our tests on thirteen oxides of pentavalent V, the gap in r²SCAN was from 13% narrower than the measured one to 30% wider, and more often wider."], "caution": "Some of these results are doubtful; see the notes after them.", "structure": {"cell": {"a": 9.265, "b": 3.478, "c": 6.632, "beta": 110.34}, "sites": [["Zn", "2a", 0, 0, 0], ["V", "4i", 0.1958, 0, 0.6607], ["O", "4i", 0.0379, 0, 0.7276], ["O", "4i", 0.3059, 0, 0.4325], ["O", "4i", 0.3458, 0, 0.8888]], "relaxed_in": "r²SCAN", "starting_structure": "a calculated one from the Materials Project"}, "values": {"stable_charges": null, "transition_levels": null}, "ground_state": {"method": "r²SCAN", "program": "our DFT code", "energy_above_hull_meV_per_atom": 4, "magnetic_order": "none"}, "notes_on_the_results": {"notes": ["VASP then relaxed the perfect cell and three of the defect's structures in DD-RSH-CAM, on the same lattice. The perfect cell's atoms moved by up to 0.09 Å, which gained 1.26 eV, and the defect's structures were given the same moves beforehand. The valence-band top is the perfect cell's highest level, moved by r²SCAN's step from its k-point to the true top. The gap of 5.21 eV is DD-RSH-CAM's by our DFT code on r²SCAN's structure, plus the 0.34 eV by which relaxing widened it at the cell's k-point. DD-RSH-CAM's share of exact exchange falls from 100% at short range to 19% at long range, which is the inverse of the crystal's electronic permittivity, and is half way between at 0.3 Å. Where a band edge is made of d levels whose shell isn't full, DD-RSH-CAM's gap can be far too wide: by 1 to 3 eV in the monoxides from MnO to NiO (Liu et al., 2020, J. Phys.: Condens. Matter 32, 015502). In our tests it is 0.7 eV too wide in TiO₂, whose shell is empty, and in LiCoO₂, whose cobalt has no moment, it is 6.5 eV where HSE06 gives 4.2.", "With r²SCAN, VASP also relaxed the states that are stable or nearly so in a larger supercell, of 144 atoms whose images lie 12.6 Å apart, and corrected them likewise. That changed their energies by +0.01 eV at +1 and 0.00 eV at 0. DD-RSH-CAM wasn't run in that cell, and its energies at those charges are given the same changes.", "Its levels in DD-RSH-CAM aren't settled, since not every run finished soundly.", "Counting from the valence-band top, the study from r²SCAN's energies, in HSE06's gap of 3.8 eV, has (+1/0) at 2.43 eV. That puts (+1/0) 1.39 eV below HSE06's conduction-band bottom.", "These further numbers aren't settled. By DD-RSH-CAM's own states, at +1 and 0, (+1/0) lies 2.21 eV above the valence-band top."]}, "run_times": {"this_property": ["Our DFT code, r²SCAN DFPT permittivity and Born charges with their ground state (9 atoms, 144 k-points, further k-points of its own for the field's response): 7 s on 16 vCPUs (AMD EPYC).", "Our DFT code, RPA@r²SCAN dielectric matrix at one q-point with its ground state (9 atoms, 9 k-points, 899 empty bands, 150 eV screening cutoff): 14 s on 16 vCPUs (AMD EPYC).", "Our DFT code, DD-RSH-CAM single point (9 atoms, 108 k-points): 35 s on 16 vCPUs (AMD EPYC).", "Our DFT code, DD-RSH-CAM's screened stand-in single point with band energies (9 atoms, 108 k-points, bands at 6 k-points): 62 s on 16 vCPUs (AMD EPYC).", "Our DFT code, r²SCAN single point (9 atoms, 108 k-points): 6 s on 4 vCPUs (AMD EPYC).", "Our DFT code, HSE06 single point with band energies (9 atoms, 108 k-points, bands at 6 k-points): 59 s on 16 vCPUs (AMD EPYC).", "Our DFT code, r²SCAN single point with band energies (9 atoms, 240 k-points, bands at 4 k-points): 9 s on 4 vCPUs (AMD EPYC).", "Our DFT code, r²SCAN DFPT Γ-point phonons, permittivity and Born charges with their ground state (9 atoms, 144 k-points, further k-points of its own for the field's response): 16 s on 16 vCPUs (AMD EPYC).", "pydefect, finite-size charge corrections, 20 runs: 2 to 3 s each on 4 vCPUs, summing to 41 s.", "Its runs, timed or not, include those on the perfect crystal, and the semilocal search for the defect's structures."]}}